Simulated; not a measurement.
{"molecule": "IrF5", "what": "The cross section and rate for the ionisation of iridium pentafluoride by electrons, with its polarisability, in the gas", "formula": "F5Ir", "about": "Each species is calculated as one molecule in vacuum, in its lowest form found. Molecules are chosen to fill series, and some have never been made.", "series": ["The ions of MF5, in the gas", "The ions of IrFₙ, in the gas"], "method": {"structure": "The lowest form found of the neutral, a triplet, from starts that the learned potential OrbMol-v2 proposed. It was relaxed in ωB97X-D3(BJ), in PySCF.", "cross_section": "The binary-encounter-Bethe (BEB) model of Kim and Rudd (Phys. Rev. A 50, 3954), a formula with no fitted constant, on the binding and kinetic energies of Hartree–Fock orbitals from PySCF 2.15.1. Those are in def2-TZVP. The level with the largest share (100%) of the orbital that ωB97X-D3(BJ)'s ion lacks is moved to ωB97M-V's vertical ionisation energy, as is any that lies above that, and the others keep Hartree–Fock's energies, which are often too deep. The rates depend strongly on those levels, so they're rougher than the peak. It's the total over all the ions that a collision gives, but leaves out excitation followed by autoionisation. Orbitals of like energies are listed together. Atoms beyond Ne have that basis uncontracted, and SBKJC core potentials, after Huo and Kim (Chem. Phys. Lett. 319, 576). Ionisation from those cores is left out.", "on_G₀W₀'s_levels": "The same sum, on ωB97X-D3(BJ)'s orbitals in that basis, with their binding energies from PySCF's G₀W₀ (density-fitted, by analytic continuation), and with no level moved. Each estimates a band of the photoelectron spectrum, without spin–orbit coupling, though beyond about 20 eV a real band often breaks up into satellites. Levels that DFT puts deeper than 40 eV only keep DFT's energies, and are marked so. A level's make-up is Löwdin's, in the free atoms' orbitals. Each spin has levels of its own, which only roughly stand for the ion's multiplets.", "dipole_and_polarisability": "ωB97M-V without its VV10 term, in PySCF, with all electrons in x2c-TZVPPall and diffuse functions. The polarisability is the electronic part alone, from the dipole in small static fields."}, "checks_against_measurements": ["On 1 measured peak cross section of a transition metal's compound, BEB on Hartree–Fock's levels is off by 0.30 Å² (2.0%), but that is too few to judge. BEB on G₀W₀'s levels is off by 9.7%.", "The rates, and the cross sections away from the peak, aren't checked.", "On 23 measured first photoelectron bands of transition metals' compounds (mostly closed shells), G₀W₀ is off by a mean of 0.25 eV (2.6%) and at most 0.7 eV, which passes the limit of 5% that was set beforehand. Their deeper levels aren't checked.", "On 16 measured polarisabilities (of hydrides, halides, three metallocenes and OsO4), ωB97M-V is off by a mean of 0.31 Å³ (3.6%), which passes the limit of 6% that was set beforehand, as do its trends. It had no case like this one, so this counts as unchecked."], "doubts": ["Some of these results are doubtful; see the notes after them."], "vertical_ionisation_energy_eV": {"ωB97M-V": 12.57, "PBE0-D3(BJ)": 12.22, "r²SCAN-D4": 11.63, "B2GP-PLYP-D3(BJ)": 12.15, "CCSD(T)": 12.36}, "Hartree–Fock_orbitals_[binding_eV,kinetic_eV,electrons]": [[15.3, 87.4, 1, "moved to the ionisation energy"], [16.1, 89.4, 1], [16.5, 90.7, 1], [17.1, 88.7, 3], [17.4, 85.1, 2], [18.2, 85.3, 3], [18.6, 87.8, 3], [19.0, 81.9, 2], [19.1, 86.0, 2], [19.5, 78.3, 2], [20.3, 84.7, 3], [20.7, 73.2, 3], [21.5, 77.1, 2], [22.1, 69.9, 1], [22.5, 77.6, 1], [22.7, 66.9, 1], [23.1, 76.6, 1], [23.9, 66.1, 2], [43.0, 105.4, 4], [44.2, 106.4, 3], [45.0, 105.7, 3], [73.0, 61.3, 3], [77.3, 61.0, 3], [121.5, 46.6, 1], [124.7, 46.0, 1], [717.0, 1013.5, 10]], "BEB_cross_section_Å²": {"15 eV": 0.0485, "20 eV": 0.475, "30 eV": 2.9, "50 eV": 5.93, "70 eV": 7.35, "100 eV": 8.16, "200 eV": 7.83, "500 eV": 5.35, "1000 eV": 3.45}, "its_peak": {"eV": 126, "Å²": 8.3}, "BEB_rate_coefficient_for_Maxwellian_electrons_m³_per_s": {"kT = 2 eV": {"value": 1.1e-17, "with_the_methods'_highest_and_lowest_ionisation_energies": [1.1e-17, 1.5e-17]}, "kT = 3 eV": {"value": 2e-16, "with_the_methods'_highest_and_lowest_ionisation_energies": [2e-16, 2.4e-16]}, "kT = 5 eV": {"value": 2.8e-15, "with_the_methods'_highest_and_lowest_ionisation_energies": [2.8e-15, 3e-15]}, "kT = 10 eV": {"value": 2.7e-14, "with_the_methods'_highest_and_lowest_ionisation_energies": [2.7e-14, 2.8e-14]}}, "on_G₀W₀'s_levels": {"G₀W₀_levels_[binding_eV,kinetic_eV,electrons,make-up]": [[12.1, 88.1, 1, "52% F 2p, 47% Ir 5d"], [12.8, 89.9, 2, "57% F 2p, 41% Ir 5d"], [13.2, 92.0, 1, "54% F 2p, 45% Ir 5d"], [14.5, 88.1, 2, "98% F 2p"], [15.3, 88.6, 6, "98% F 2p"], [15.7, 88.8, 3, "95% F 2p"], [16.1, 79.3, 1, "97% F 2p"], [16.5, 82.4, 1, "97% F 2p"], [16.5, 90.7, 1, "99% F 2p"], [16.9, 85.2, 3, "98% F 2p"], [17.2, 86.8, 1, "98% F 2p"], [18.0, 77.9, 2, "84% F 2p"], [18.1, 66.9, 3, "62% F 2p, 37% Ir 5d"], [18.6, 65.4, 1, "50% Ir 5d, 50% F 2p"], [18.9, 78.4, 2, "64% F 2p, 30% Ir 5d"], [19.4, 64.9, 2, "54% Ir 5d, 46% F 2p"], [19.6, 78.8, 1, "65% F 2p, 27% Ir 5d"], [20.0, 78.8, 1, "64% F 2p, 28% Ir 5d"], [36.3, 107.3, 3, "95% F 2s"], [37.0, 106.8, 2, "92% F 2s"], [38.0, 106.6, 5, "91% F 2s"], [65.8, 61.1, 4, "99% Ir 5p", "DFT's"], [67.3, 61.0, 2, "98% Ir 5p", "DFT's"], [109.7, 47.0, 2, "99% Ir 5s", "DFT's"], [675.1, 1012.9, 10, "100% F 1s", "DFT's"]], "BEB_cross_section_Å²": {"15 eV": 0.192, "20 eV": 1.6, "30 eV": 4.93, "50 eV": 8.48, "70 eV": 9.99, "100 eV": 10.7, "200 eV": 9.91, "500 eV": 6.59, "1000 eV": 4.21}, "its_peak": {"eV": 114, "Å²": 10.8}, "BEB_rate_coefficient_for_Maxwellian_electrons_m³_per_s": {"kT = 2 eV": 4e-17, "kT = 3 eV": 5.8e-16, "kT = 5 eV": 6.1e-15, "kT = 10 eV": 4.7e-14}, "agreement": "Its first level, at 12.06 eV, is 2% below ωB97M-V's vertical ionisation energy without its spin–orbit shift. Its peak is 30% above that on Hartree–Fock's levels, and its rate at kT = 3 eV is 186% above theirs."}, "in_ωB97M-V": {"dipole_moment_D": 1.29, "mean_polarisability_Å³": 6.96}, "atoms_in_ωB97X-D3(BJ)_Å": "Ir 0.000 0.000 0.000; F -1.130 -1.405 0.255; F -1.101 1.138 1.013; F 1.158 -1.068 -1.025; F -0.737 0.666 -1.536; F 1.072 -0.246 1.461", "notes_on_the_results": {"doubts": ["CCSD(T) is unsure, since its triples move it by 0.66 eV for the vertical ionisation energy.", "The spin–orbit shift, which is only rough for a transition metal's ions, is 0.31 eV for the vertical ionisation energy."]}, "run_times": ["ωB97X-D3(BJ) relaxations of a neutral species, with its vibrations, and its single points in four functionals and with spin–orbit coupling, and its ions at that structure, its Hartree–Fock orbitals and its dipole in small fields, in PySCF (6 atoms): 1,169 s on 8 vCPUs (AMD EPYC).", "ωB97X-D3(BJ) single points of a neutral and its cation, with the neutral's Hartree–Fock orbitals and G0W0 levels, in PySCF (6 atoms): 48 s on 4 vCPUs (AMD EPYC)."]}